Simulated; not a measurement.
{"formula": "CH8N3O3P", "space_group": "P2_1", "property": "electric field gradients and quadrupole couplings", "method": {"name": "r²SCAN+rVV10", "program": "dft", "known_error": "In our tests on 74 crystals, 83 quadrupole couplings of various elements lay typically 10% from the measured ones, and within 25% four times in five, though small ones can be far off."}, "notes": ["The gradients are for atoms at rest. Vzz is the tensor's principal value of largest size. A coupling is the size of eQVzz/h, for the isotope's tabulated quadrupole moment Q (Stone, IAEA, INDC(NDS)-0833, 2021). A site's number counts its element's sites in the structure's order.", "Our tests had no ²H, and no ¹⁴N in a molecule. Where water or a CH₃, NH₃ or NH₄ group turns, a measured coupling is an average, and can be far smaller.", "The remaining notes are on the crystal's structure and ground state.", "In a crystal of molecules, the gap in r²SCAN+rVV10 was typically 35 to 45% narrower than by G₀W₀ in our tests."], "values": {"sites": {"C": {"Vzz_1e21_V_per_m2": 2.87, "asymmetry": 0.07}, "H1": {"Vzz_1e21_V_per_m2": 3.17, "asymmetry": 0.2, "isotope": "2H", "quadrupole_coupling_size_MHz": 0.219, "highest_NQR_line_MHz": 0.175}, "H2": {"Vzz_1e21_V_per_m2": 2.93, "asymmetry": 0.22, "isotope": "2H", "quadrupole_coupling_size_MHz": 0.203, "highest_NQR_line_MHz": 0.163}, "H3": {"Vzz_1e21_V_per_m2": 3.26, "asymmetry": 0.18, "isotope": "2H", "quadrupole_coupling_size_MHz": 0.225, "highest_NQR_line_MHz": 0.179}, "H4": {"Vzz_1e21_V_per_m2": 3.16, "asymmetry": 0.21, "isotope": "2H", "quadrupole_coupling_size_MHz": 0.219, "highest_NQR_line_MHz": 0.175}, "H5": {"Vzz_1e21_V_per_m2": 1.68, "asymmetry": 0.01, "isotope": "2H", "quadrupole_coupling_size_MHz": 0.116, "highest_NQR_line_MHz": 0.088}, "H6": {"Vzz_1e21_V_per_m2": 3.33, "asymmetry": 0.18, "isotope": "2H", "quadrupole_coupling_size_MHz": 0.23, "highest_NQR_line_MHz": 0.183}, "H7": {"Vzz_1e21_V_per_m2": 2.22, "asymmetry": 0.11, "isotope": "2H", "quadrupole_coupling_size_MHz": 0.153, "highest_NQR_line_MHz": 0.119}, "H8": {"Vzz_1e21_V_per_m2": 3.31, "asymmetry": 0.2, "isotope": "2H", "quadrupole_coupling_size_MHz": 0.228, "highest_NQR_line_MHz": 0.183}, "P": {"Vzz_1e21_V_per_m2": 4.24, "asymmetry": 0.35}, "O1": {"Vzz_1e21_V_per_m2": 7.38, "asymmetry": 0.08, "isotope": "17O", "quadrupole_coupling_size_MHz": 4.57, "highest_NQR_line_MHz": 1.37}, "O2": {"Vzz_1e21_V_per_m2": 7.4, "asymmetry": 0.15, "isotope": "17O", "quadrupole_coupling_size_MHz": 4.58, "highest_NQR_line_MHz": 1.37}, "O3": {"Vzz_1e21_V_per_m2": 10.4, "asymmetry": 0.76, "isotope": "17O", "quadrupole_coupling_size_MHz": 6.45, "highest_NQR_line_MHz": 1.78}, "N1": {"Vzz_1e21_V_per_m2": -7.57, "asymmetry": 0.46, "Vzz_axis": "at 87° to the line to its nearest atom, an H", "isotope": "14N", "quadrupole_coupling_size_MHz": 3.74, "highest_NQR_line_MHz": 3.23}, "N2": {"Vzz_1e21_V_per_m2": -8.0, "asymmetry": 0.38, "Vzz_axis": "at 88° to the line to its nearest atom, an H", "isotope": "14N", "quadrupole_coupling_size_MHz": 3.95, "highest_NQR_line_MHz": 3.34}, "N3": {"Vzz_1e21_V_per_m2": -8.09, "asymmetry": 0.38, "Vzz_axis": "at 85° to the line to its nearest atom, an H", "isotope": "14N", "quadrupole_coupling_size_MHz": 4.0, "highest_NQR_line_MHz": 3.38}}}, "structure": {"cell": {"a": 4.262, "b": 7.372, "c": 9.167, "beta": 99.08}, "sites": [["C", "2a", 0.1871, 0, 0.3226], ["H", "2a", 0.0472, 0.6389, 0.8554], ["H", "2a", 0.0815, 0.7031, 0.6097], ["H", "2a", 0.1228, 0.0586, 0.5299], ["H", "2a", 0.1858, 0.9571, 0.102], ["H", "2a", 0.2211, 0.4533, 0.1419], ["H", "2a", 0.4537, 0.846, 0.4769], ["H", "2a", 0.4465, 0.2124, 0.9383], ["H", "2a", 0.4899, 0.7924, 0.294], ["P", "2a", 0.4462, 0.9435, 0.8298], ["O", "2a", 0.3345, 0.889, 0.6726], ["O", "2a", 0.3377, 0.8234, 0.947], ["O", "2a", 0.3318, 0.1459, 0.8479], ["N", "2a", 0.0773, 0.1016, 0.4233], ["N", "2a", 0.1081, 0.0371, 0.1794], ["N", "2a", 0.3776, 0.8602, 0.367]], "relaxed_in": "r²SCAN+rVV10", "starting_structure": "a measured one from the Crystallography Open Database"}, "ground_state": {"method": "r²SCAN+rVV10", "program": "dft", "energy_above_hull_meV_per_atom": 74, "magnetic_order": "none"}, "notes_on_the_results": {"notes": ["By Löwdin's projections, N1's p orbital along the axis of Vzz holds 1.67 electrons, and the two across it 1.29 each on average; N2's p orbital along the axis of Vzz holds 1.68 electrons, and the two across it 1.29 each on average; N3's p orbital along the axis of Vzz holds 1.69 electrons, and the two across it 1.29 each on average. These counts move charge from anions to cations, so they compare only between sites with like neighbours, and to about 0.03 electron. In our tests such counts followed large changes of a gradient, but not always those of about 10%.", "The remaining notes are on the crystal's structure and ground state.", "Its volume ends 7% smaller than in the measured structure from which it began. The calculation leaves out thermal and zero-point expansion."]}, "run_times": {"this_property": ["r²SCAN+rVV10 single point with electric field gradients (32 atoms, 144 k-points): 13 s on 16 vCPUs (AMD EPYC).", "r²SCAN+rVV10 single point (32 atoms, 144 k-points): 17 s on 16 vCPUs (AMD EPYC).", "Together these used 8.0 vCPU-minutes."]}}